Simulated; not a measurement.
{"formula": "CaLaPd", "space_group": "I4mm", "property": "core-level binding energy in X-ray photoemission", "of": {"line": "Ca 2p3/2"}, "method": {"name": "HSE06 without the valence electrons' spin–orbit coupling, with a core electron lifted to the Fermi level on one atom in a supercell of 27 atoms, and the valence electrons relaxed (ΔSCF)", "program": "dft", "known_error": "In our tests without moments, this calculation in HSE06 missed 25 measured lines of B to Ti by 0.45 eV on average, mostly on the low side."}, "notes": ["The energies are the calculation's own, with no measured line to set their scale. In the supercell, the DFT code's search for a lower state of the electrons was off. Satellites, vibrations and surfaces are left out."], "structure": {"cell": {"a": 3.641, "c": 13.495}, "sites": [["Ca", "2a", 0, 0, 0], ["La", "2a", 0, 0, 0.2552], ["Pd", "2a", 0, 0, 0.6346]], "relaxed_in": "r²SCAN", "starting_structure": "a calculated one from the Alexandria database"}, "values": {"binding_energy_from_the_fermi_level_eV": 345.25, "counted_from": "the Fermi level"}, "ground_state": {"method": "r²SCAN", "program": "dft", "energy_above_hull_meV_per_atom": 89, "magnetic_order": "none"}, "run_times": {"this_property": ["HSE06 single point (3 atoms, 243 k-points): 26 s on 16 vCPUs (Intel Xeon).", "HSE06 ΔSCF core-level binding energy from a ground state and a spin-polarised core-hole run (27 atoms, 3×3×3 k-mesh): 8.5 min on 32 vCPUs (AMD EPYC).", "r²SCAN single point (3 atoms, 243 k-points): 8 s on 4 vCPUs (Intel Xeon).", "r²SCAN ΔSCF core-level binding energy from a ground state and a spin-polarised core-hole run, with its final state rejected (27 atoms, 3×3×3 k-mesh): 92 s on 16 vCPUs (AMD EPYC).", "Together these used 5.1 vCPU-hours."]}}